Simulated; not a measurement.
{"formula": "Bi4Si3O12", "space_group": "I-43d", "property": "relaxed structure and ground state", "method": {"name": "rev-vdW-DF2", "program": "VASP 6.6.1", "in_general": "The crystal is relaxed with density functional theory in VASP, a plane-wave PAW code, using rev-vdW-DF2, a nonlocal van der Waals functional, with spin. DFT starts from a learned potential's guess (PET-MAD or PET-OMat) where that lies near the starting structure, and from the starting structure too where the guess goes far. A few collinear magnetic orders are tried wherever a moment survives, and the relaxation keeps the starting symmetry unless such an order lowers it. All this is at 0 K, for perfectly ordered crystals, without zero-point energy, spin–orbit coupling or a Hubbard U. VASP gives the energies, forces and stresses, and our own optimiser moves the atoms and the cell, with the stress corrected for the finite cutoff.", "caveats": ["Spin–orbit coupling, which is left out, may narrow this gap. In our tests on 266 insulators with bismuth, pooled over methods from PBE and r²SCAN to hybrids and G₀W₀, it took 0.45 eV off the gap in the median, and up to 1.7."]}, "values": {"volume_Å3_per_atom": 14.51, "density_g_per_cm3": 6.7, "formation_energy_eV_per_atom": -2.123, "band_gap_eV": 3.96, "least_direct_gap_eV": 4.01, "magnetic_order": "none"}, "structure": {"cell": {"a": 10.331}, "sites": [["Bi", "16c", 0.0818, 0.0818, 0.0818], ["Si", "12a", 0.375, 0, 0.25], ["O", "48e", 0.0387, 0.1194, 0.6898]], "relaxed_in": "rev-vdW-DF2", "starting_structure": "a measured one from the Crystallography Open Database", "before_relaxation": {"space_group": "I-43d", "cell": {"a": 10.287}, "sites": [["Bi", "16c", 0.0849, 0.0849, 0.0849], ["Si", "12a", 0.375, 0, 0.25], ["O", "48e", 0.0389, 0.119, 0.691]]}}, "measured": ["Measured at an unlisted temperature: a = 10.287 Å (Zeitschrift für Kristallographie 212, 48, 1997; COD 9011510). The relaxed volume is 1.3% larger. In the measured cell, the relaxed fractional coordinates put every atom within 0.06 Å of its measured place."], "notes_on_the_results": {"notes": ["Relaxed Bi₄Si₃O₁₂: space group I-43d, 38 atoms in the primitive cell, 14.51 Å³ per atom, 6.70 g/cm³", "Neighbours: Bi has 6 O (3 at 2.21 and 3 at 2.58 Å). Si has 4 O at 1.64 Å [SiO₄ tetrahedron, angles 107 to 114°]. O has 1 Si at 1.64 Å and 2 Bi at 2.21 and 2.58 Å. The shortest Bi–Si distance is 3.56 Å and Bi–Bi 3.87 Å.", "Formation energy: −2.123 eV per atom, from rhombohedral Bi (space group R-3m), Si (space group Fd-3m) and O₂ molecules.", "Magnetism: no moments survive from a start with parallel spins.", "Band gap (rev-vdW-DF2): 3.96 eV, indirect, from H to a point near k = (0.53, 0, 0). At their nearest, the two edges' k-points lie 0.28 Å⁻¹ apart. The least direct gap is 4.01 eV, at a point near k = (0.8, 0, 0). Spin–orbit coupling, which is left out, may narrow this gap. In our tests on 266 insulators with bismuth, pooled over methods from PBE and r²SCAN to hybrids and G₀W₀, it took 0.45 eV off the gap in the median, and up to 1.7. Here k is in the reciprocal axes of the conventional cell."]}, "run_times": {"this_calculation": ["The learned potential PET-MAD, first guess at the structure, which DFT may not use (38 atoms): 10 s on 4 vCPUs (AMD EPYC).", "VASP, rev-vdW-DF2 single point, 2 runs (38 atoms): 79 s (2×2×2 k-mesh, spin-polarised, light settings) and 3.4 min (32 k-points) on 32 vCPUs (AMD EPYC).", "The learned potential PET-OMat, finite-difference Hessian to precondition DFT's relaxation (38 atoms): 7 s on 4 vCPUs (AMD EPYC).", "VASP, rev-vdW-DF2 relaxation (38 atoms, 2×2×2 k-mesh, 3 steps): 13 min on 32 vCPUs (AMD EPYC).", "VASP, rev-vdW-DF2 single point with band energies (38 atoms, 3×3×3 k-mesh, bands at 58 k-points): 7.7 min on 32 vCPUs (AMD EPYC).", "Together these used 14 vCPU-hours."]}}